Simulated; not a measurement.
{"formula": "In4Se3", "space_group": "Pnnm", "property": "point defect", "of": {"defect": "N on Se's site", "site": ["Se", "4g", 0.3484, 0.0957, 0]}, "method": {"name": "HSE06 supercell at one k-point, with the atoms held where r²SCAN+rVV10 left them after a search in PBEsol, and corrected for its size", "program": "VASP 6.6.1, with our DFT code for the band gap and the permittivities, and pydefect 0.10.1 for the correction", "known_error": "Only two deep acceptors' levels were checked, which were 0.06 and 0.13 eV deeper than measured."}, "notes": ["Only the nearest neighbours are listed, so longer bonds may be left out."], "caution": "Some of these results are doubtful; see the notes after them.", "values": {"host_band_gap_eV": 0.6, "stable_charges": [1, -1], "further_charges_may_be_stable": true, "transition_levels": [{"charges": "+1/-1", "above_valence_band_eV": 0.55, "below_conduction_band_eV": 0.05}]}, "structure": {"cell": {"a": 12.369, "b": 15.302, "c": 4.099}, "sites": [["In", "4g", 0.0251, 0.1865, 0], ["In", "4g", 0.1048, 0.4253, 0], ["In", "4g", 0.1434, 0.0327, 0], ["In", "4g", 0.1607, 0.7099, 0], ["Se", "4g", 0.3432, 0.4241, 0], ["Se", "4g", 0.3484, 0.0957, 0], ["Se", "4g", 0.3609, 0.7704, 0]], "relaxed_in": "r²SCAN+rVV10", "starting_structure": "a calculated one from the Materials Project"}, "ground_state": {"method": "r²SCAN+rVV10", "program": "our DFT code", "energy_above_hull_meV_per_atom": 9, "magnetic_order": "none"}, "notes_on_the_results": {"notes": ["Charges from +1 to −1 were calculated, in a supercell of 84 atoms whose images lie 12.3 Å apart. There, at one mean-value k-point, away from Γ, VASP relaxed twelve defect structures with PBEsol, and then, with r²SCAN+rVV10, the best at each charge that the defect held. A relaxation stops, often at its first step in the second functional, once it is predicted to gain under 4 meV more in the first or 8 meV in the second, and that gain is counted. One that runs out of steps may have up to 50 meV left. The size correction (after Kumagai and Oba) uses a static permittivity of 22 to 31 by axis, from our DFT code's perturbation theory with r²SCAN. That functional gives this crystal a direct gap of only 0.44 eV, so the permittivity is a rough one, from a coarse k-mesh that avoids the points of high symmetry. Of three sites it is on the one that is lowest at a charge of −1, by 0.24 and 0.56 eV in PBEsol. Its other charges were started only there, and on another site its levels may differ.", "VASP then ran HSE06 on three of the defect's structures and on the perfect cell, with the atoms held. Those are the states that were stable in r²SCAN or might become so, and the hybrid hasn't tested any other charge. The valence-band top is the perfect cell's highest level, moved by r²SCAN's step from its k-point to the true top, and the gap of 0.6 eV is HSE06's by our DFT code.", "As the Fermi level rises through the gap, the defect's charge goes from +1 to −1. (+1/−1) lies 0.55 eV above the valence-band top and 0.05 eV below the conduction-band bottom. It takes more than one electron at once, but there the charge 0 lies 0.05 eV higher by a hydrogen-like estimate, so near that a negative U isn't shown.", "Counting from the valence-band top, the study from r²SCAN+rVV10's energies, in the same gap, has (+1/−1) at 0.47 eV.", "At a charge of −1, it has 4 In at 2.17 to 2.35 Å, where Se had 3 In at 2.70 Å, and lies 0.5 Å off the site, and one In atom has moved 1.5 Å towards the defect's site. At a charge of +1, it has 4 In at 2.19 to 2.23 Å, where Se had 3 In at 2.70 Å, and lies 0.5 Å off the site, and one In atom has moved 3.1 Å off its site.", "The level (+1/−1) lies so near the conduction-band bottom that the charge −1 may not be stable.", "The remaining notes are on the crystal's structure and ground state.", "In r²SCAN+rVV10, a gap as narrow as this crystal's is often half the real one, or less."]}, "run_times": {"this_property": ["Our DFT code, r²SCAN single point (28 atoms, 12 k-points): 23 s on 4 vCPUs (AMD EPYC).", "Our DFT code, r²SCAN single point (28 atoms, 60 k-points): 19 s on 16 vCPUs (AMD EPYC).", "Our DFT code, r²SCAN single point with band energies, 4 runs (28 atoms, 32 k-points): from 16 s (bands at 7 k-points) to 42 s (bands at 70 k-points) on 16 vCPUs (AMD EPYC), summing to 95 s.", "Our DFT code, r²SCAN single point with band energies (28 atoms, 24 k-points, bands at 4 k-points): 49 s on 4 vCPUs (Intel Xeon Platinum 8488C).", "Our DFT code, HSE06 single point with band energies (28 atoms, 12 k-points, bands at 3 k-points): 3.5 min on 32 vCPUs (Intel Xeon).", "Our DFT code, r²SCAN DFPT permittivity and Born charges with their ground state (28 atoms, 12 k-points): 12 min on 16 vCPUs (AMD EPYC).", "Our DFT code, r²SCAN DFPT Γ-point phonons with their ground state (28 atoms, 12 k-points): 4.1 min on one H100 GPU.", "pydefect, finite-size charge corrections, 13 runs: 2 to 3 s each on 4 vCPUs, summing to 28 s.", "Its runs, timed or not, include those on the perfect crystal, and the semilocal search for the defect's structures."]}}